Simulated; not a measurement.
{"formula": "YSc2Ir3", "space_group": "P4/mmm", "property": "orbital make-up of the electronic states", "method": {"name": "r²SCAN, with Löwdin's projections of the states", "program": "our DFT code", "known_error": "In our tests on 61 crystals, our DFT code and VASP agreed within 0.05 eV on a centre and 1 point on a share nine times in ten, but another choice of orbitals often changes a share by 10 to 60% of itself, and typically moves a centre by 0.1 eV, or by 0.3 for an early metal's d and 0.7 for a metal's p."}, "notes": ["Our DFT code projects the states on free atoms' orbitals, made orthogonal by Löwdin's method, and our own script averages over energy, so counts and shares are approximate.", "A shell's centre is the mean energy of the middle 80% of its filled states, over all its element's atoms, and its marks are the means around their 10% and 90% points. Its count includes its share of the bonds, so a formally empty shell has one too.", "Energies are from the Fermi level, and states are counted down to −12 eV, or −17 for Y 4d and Sc 3d. A shell may have gaps between its marks, so its centre is a mean and needn't be a level. Weight in a distant band can pull a mark far out, and the centre too.", "Densities of states are of both spins, and are converged to about 5%, except beside narrow peaks and in dips. Those at the Fermi level are averaged over about 0.1 eV, so beside a steep edge they take in its tail.", "The rest of the states lies in shells that aren't named, such as most elements' outer s, or in no orbital, as between the atoms. Most metals' empty p shells aren't projected on, so their neighbours' counts and shares take in part of that weight.", "The d shells of Y and Sc are wide enough to take in part of the neighbours' states, so their weight in the filled states and at the Fermi level can be too high.", "These states are calculated without spin–orbit coupling, which would split Ir 5d."], "values": {"filled_shells": {"Y 4d": {"electrons_per_atom": 2.2, "centre_eV": -2.9, "lower_mark_eV": -4.8, "upper_mark_eV": -0.9}, "Sc 3d": {"electrons_per_atom": 1.8, "centre_eV": -2.91, "lower_mark_eV": -4.7, "upper_mark_eV": -0.9}, "Ir 5d": {"electrons_per_atom": 8.1, "centre_eV": -2.85, "lower_mark_eV": -4.2, "upper_mark_eV": -1.5}}, "states_at_the_fermi_level_per_eV_per_atom": 0.29, "mean_states_per_eV_per_atom_in_ranges_from_the_fermi_level": {"−1.5 to 0 eV": 0.43, "−0.3 to 0 eV": 0.23, "0 to 0.3 eV": 0.29, "0 to 1.5 eV": 0.56}, "shares_at_the_fermi_level_percent": {"Ir 5d": 52, "Sc 3d": 14, "Y 4d": 11, "the rest": 24}, "states_at_the_fermi_level_per_eV_per_atom_of_its_element": {"Y 4d": 0.19, "Sc 3d": 0.12, "Ir 5d": 0.3}}, "structure": {"cell": {"a": 3.231, "c": 10.139}, "sites": [["Y", "1a", 0, 0, 0], ["Sc", "2g", 0, 0, 0.3399], ["Ir", "1d", 0.5, 0.5, 0.5], ["Ir", "2h", 0.5, 0.5, 0.1854]], "relaxed_in": "r²SCAN", "starting_structure": "a calculated one from the Alexandria database"}, "ground_state": {"method": "r²SCAN", "program": "our DFT code", "energy_above_hull_meV_per_atom": 24, "magnetic_order": "none"}, "notes_on_the_results": {"notes": ["Within 1.5 eV of the Fermi level the density of states, per eV and atom and averaged over about 0.1 eV, is highest (1.04) at the lower end of that range. Within 1.5 eV of the Fermi level it is lowest (0.18) at −0.25 eV."]}, "run_times": {"this_property": ["Our DFT code, r²SCAN single point with density of states (6 atoms, 484 k-points, 2,800-point k-mesh for the density of states): 33 s on 4 vCPUs (AMD EPYC)."]}}